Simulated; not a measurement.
{"formula": "NH4HCO3", "space_group": "Pccn", "property": "effective masses", "method": {"name": "r²SCAN+rVV10 without spin–orbit coupling or phonons, as the bare bands' conductivity masses, averaged over each edge's carriers at 300 K", "program": "The DFT code and BoltzTraP2 26.3.1"}, "notes": ["A carrier's mass is the harmonic mean over directions.", "The distance to the next band is the least at one k-point, among the states within 0.1 eV of the edge.", "Values are capped at 50 mₑ. A heavier mass is only rough, and the interpolation's noise can make it far too light.", "The remaining notes are on the crystal's structure and ground state.", "In a crystal of molecules, the gap in r²SCAN+rVV10 was typically 35 to 45% narrower than by G₀W₀ in our tests."], "caution": "Some of these results are doubtful; see the notes after them.", "values": {"electron_mass_mₑ": 0.66, "electron_masses_by_direction_mₑ": {"along c": 0.58, "along b": 0.6, "along a": 0.86}, "electron_density_of_states_mass_mₑ": 0.66, "effective_density_of_conduction_states_at_300_K_per_cm3": 1.3e+19, "conduction_bottom_at": "Γ", "distance_to_the_next_conduction_band_eV": 0.44, "hole_mass_mₑ": 4.7, "hole_masses_by_direction_mₑ": {"along c": 1.7, "along b": 30, "along a": "over 50"}, "hole_density_of_states_mass_mₑ": 12, "effective_density_of_valence_states_at_300_K_per_cm3": 1.1e+21, "valence_top_at": "Γ", "distance_to_the_next_valence_band_eV": 0.0}, "structure": {"cell": {"a": 6.93, "b": 10.649, "c": 8.657}, "sites": [["C", "8e", 0.0084, 0.2453, 0.1582], ["H", "8e", 0.0259, 0.7296, 0.1212], ["H", "8e", 0.1248, 0.5298, 0.8684], ["H", "8e", 0.1629, 0.5589, 0.4522], ["H", "8e", 0.1892, 0.0696, 0.8402], ["H", "8e", 0.197, 0.0651, 0.5123], ["O", "8e", 0.0165, 0.6923, 0.4709], ["O", "8e", 0.0415, 0.6775, 0.2186], ["O", "8e", 0.0739, 0.1448, 0.6762], ["N", "8e", 0.2424, 0.012, 0.4192]], "relaxed_in": "r²SCAN+rVV10", "starting_structure": "a measured one from the Crystallography Open Database"}, "ground_state": {"method": "r²SCAN+rVV10", "program": "dft", "energy_above_hull_meV_per_atom": 0, "magnetic_order": "none"}, "notes_on_the_results": {"notes": ["Holes, whose edge lies at Γ: 1.67 mₑ along c, 29.8 along b and 200 along a, with a harmonic mean of 4.70. Their density-of-states mass, with all bands and valleys, is 12.2 mₑ. At the edge's own wavevector, the next band lies 0.02 eV lower. Among the states within 0.1 eV of the edge, that vertical distance falls to zero.", "The remaining notes are on the crystal's structure and ground state.", "Its volume ends 6% smaller than in the measured structure from which it began. The calculation leaves out thermal and zero-point expansion."], "on_the_method": {"known_error": "We have no test on crystals of molecules or on bands as narrow as its holes', whose masses depend strongly on the functional, and whose real carriers often hop as small polarons."}}, "run_times": {"this_property": ["r²SCAN+rVV10 single point with band energies, 6 runs (80 atoms, 16 k-points): from 7 s (bands at 1 k-point) to 72 s (bands at 244 k-points) on 16 vCPUs, summing to 4.7 min.", "BoltzTraP2, band interpolation and Boltzmann transport (80 atoms, 10 bands, 373 irreducible k-points): 4 s on 4 vCPUs (Intel Xeon).", "Together these used 75 vCPU-minutes."]}}